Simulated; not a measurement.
{"what": "The least recoil energy that knocks O off a surface, as in sputtering and in the ion step of plasma atomic layer etching", "surface": "bare Ru(0001), then modified (added O: 12 in the cell, or 15.9 per nm²)", "kick": "It's given to the O atom, along the outward normal.", "series": "Other records change the material, its ending, the modifier, its coverage, the kicked atoms or the angle.", "method": "Born–Oppenheimer molecular dynamics in plane-wave PAW DFT, with r²SCAN in VASP, a cutoff of 400 eV and no dipole correction. It has a shifted 2×2 mesh, Gaussian smearing of 0.2 eV, whose free energy it follows, and the PAW files O and Ru.", "search": "The kicked atoms are given one common velocity, and the rest start still, at 0 K. Velocity Verlet moves them on VASP's forces, with no thermostat and a time step that keeps each move under about 0.1 Å. As bonds stretch, the electrons are solved again from spin-polarised starts, and a lower state is taken. A trial near the threshold then goes back to about where that state became the lower. The energy that it still gains is added to the outward motion of the kicked atoms and their ligands. A trial ends once the leading atom has turned back, or has come clear, with whatever it carries, by 2.5 Å more than the covalent radii's sum and at least 4 Å, or by 0.8 Å less once it's over the whole slab and pulled by under 0.2 eV/Å. One that does neither in 1.6 ps or 700 steps, or that nears the slab's next image, counts as not leaving. One that is clear counts as leaving if it has energy to spare. That is its kinetic energy along the normal, less the binding that remains and the numerical drift of the total energy, of which a hot molecule, or one with atoms that weren't kicked, is charged only its rise's share. The binding comes from the slab and the fragment calculated apart, each neutral and as it stands. Kicks are tried until one that takes it off and one that doesn't lie within 6%. That assumes that a stronger kick never does less, which can fail where the atom runs into others or can take them with it. Where that seemed likely, a weaker kick was tried too.", "limits": "This is one site and one direction, and counts only the first flight. What leaves is taken to be neutral, and the electrons stay in their lowest state that was found. Their total spin is free to change, which a real flight may be too quick for, and would then cost more. There are no vibrations, which would spread the threshold, and no spin–orbit coupling, which would lower it for a heavy open-shell atom. It isn't the ion energy at which sputtering begins, since an ion passes on only part of its energy, and that has to be turned outwards.", "check_against_measurements": "Three thresholds in r²SCAN were checked against electron-beam damage. A threshold's largest part is the energy to free an atom, which was checked by 24 elements' cohesive energies, without zero-point or spin–orbit terms. In r²SCAN those are a mean of 0.36 eV (6%) off, and the differences between elements 0.51 eV (25%), of which 94% have the right sign. The three thresholds meet the marks that were set beforehand, but those differences miss theirs, of 20%, so a comparison between elemental solids is rough. Its bonds to other elements weren't checked.", "slab": "Ru₆₀O₁₂, over 76 Å². The slab was cut from the bulk crystal, with 5 atomic layers. The lowest 2 are held at the bulk's places. The modified layer is the lowest, in r²SCAN+rVV10 in our DFT code, of those that learned potentials proposed after 24,346 trial structures. A plasma leaves a layer that is less ordered, and often thicker. Its lattice is r²SCAN+rVV10's, from our DFT code. Its free atoms were relaxed in r²SCAN in VASP, to a largest force of 0.02 eV/Å.", "threshold_in_r²SCAN": {"eV": 4.76, "between_eV": [4.655, 4.911], "found": "where the spare energy vanishes, by interpolation", "the_O_leaves_just_above_it_as": "O", "ratio_to_the_frozen_removal_energy": 1.04}, "the_kicked_atoms": {"about": "In r²SCAN, before the kick. Bonds are judged by distance, up to 1.25 times the covalent radii's sum, but none is counted between a compound's cations, and only one for an H on a non-metal. Bader's charges scatter by about 0.1 e between like atoms.", "kicked_mass_Da": 16.0, "depth_of_the_O_under_the_highest_atom_Å": 0.0, "bonds_to_the_rest_Å": {"O–Ru": [1.97, 1.97, 1.97]}, "Bader_charges_e": {"the_kicked_O": -0.7, "mean_of_the_atoms_that_hold_it": {"Ru": 0.69}}}, "frozen_removal_energy": {"about": "The energy to take the kicked atoms far away with every atom frozen, theirs and the slab's, as single points on the r²SCAN structure. The slab and the free atoms are each neutral, and each the lowest that a few starting spins led to. The other methods start from r²SCAN's electronic states, and only rVV10 has long-range dispersion. Nothing relaxes, so it's more than a desorption energy.", "eV": {"r²SCAN": 4.6, "r²SCAN+rVV10": 4.75, "PBEsol": 5.3, "RPBE": 4.1}, "the_methods": "agree that it costs energy", "spread_eV": 1.2, "spread_%_of_r²SCAN's": 26.1, "moments_in_r²SCAN_μB": {"free O": 2, "the slab that is left": 0.06}}, "trials_in_r²SCAN": [{"kick_eV": 4.655, "outcome": "O comes clear, but would fall back", "after_fs": 149, "steps_calculated": 62, "highest_rise_Å": 2.23, "kinetic_energy_along_the_normal_eV": 0.0, "binding_that_remains_eV": 0.1, "spare_eV": -0.1, "gained_by_changes_of_spin_state_eV": 0.03, "drift_of_the_total_energy_%_of_the_kick": 0.2}, {"kick_eV": 4.911, "outcome": "O leaves", "after_fs": 84, "steps_calculated": 34, "highest_rise_Å": 2.4, "kinetic_energy_along_the_normal_eV": 0.23, "binding_that_remains_eV": 0.09, "spare_eV": 0.14, "gained_by_changes_of_spin_state_eV": 0.19, "drift_of_the_total_energy_%_of_the_kick": 0.0}, {"kick_eV": 6.741, "outcome": "O leaves", "after_fs": 40, "steps_calculated": 27, "highest_rise_Å": 2.4, "kinetic_energy_along_the_normal_eV": 2.12, "binding_that_remains_eV": 0.09, "spare_eV": 2.04, "gained_by_changes_of_spin_state_eV": 0.25, "drift_of_the_total_energy_%_of_the_kick": 0.0}], "least_energy_of_a_particle_that_could_give_the_kick": {"about": "By the kinematics of one elastic head-on collision, from the r²SCAN threshold. They hold only for one direct hit from behind the atom, as by an electron that has crossed a thin foil, and aren't thresholds for a plasma's ions.", "an_ion_eV": {"He": 7.44, "Ne": 4.83, "Ar": 5.83, "Kr": 8.85, "Xe": 12.3}, "an_electron_keV": 33.6}, "tests_of_the_method": {"The frozen removal energy in r²SCAN on a shifted 4×4 mesh": {"eV": 4.62, "difference_eV": 0.02, "difference_%": 0.5}}, "structure": {"about": "In Å, with atoms counted from 0.", "cell": [[9.343, 0.0, 0.0], [-4.671, 8.091, 0.0], [0.0, 0.0, 23.8]], "symbols": ["Ru", "Ru", "Ru", "Ru", "Ru", "Ru", "Ru", "Ru", "Ru", "Ru", "Ru", "Ru", "Ru", "Ru", "Ru", "Ru", "Ru", "Ru", "Ru", "Ru", "Ru", "Ru", "Ru", "Ru", "Ru", "Ru", "Ru", "Ru", "Ru", "Ru", "Ru", "Ru", "Ru", "O", "Ru", "Ru", "Ru", "Ru", "Ru", "Ru", "Ru", "Ru", "Ru", "O", "Ru", "Ru", "Ru", "Ru", "Ru", "Ru", "Ru", "Ru", "Ru", "O", "Ru", "Ru", "Ru", "Ru", "Ru", "Ru", "Ru", "Ru", "Ru", "O", "O", "O", "O", "O", "O", "O", "O", "O"], "positions": [[-1.557, 5.394, 2.0], [3.114, 0.0, 2.0], [0.779, 1.348, 2.0], [0.779, 4.045, 2.0], [0.779, 6.742, 2.0], [3.114, 2.697, 2.0], [3.114, 5.394, 2.0], [7.786, 0.0, 2.0], [5.45, 1.348, 2.0], [5.45, 4.045, 2.0], [-3.893, 6.742, 2.0], [-1.557, 2.697, 2.0], [-0.779, 4.045, 4.126], [-0.779, 6.742, 4.126], [1.557, 0.0, 4.126], [1.557, 2.697, 4.126], [1.557, 5.394, 4.126], [3.893, 1.348, 4.126], [3.893, 4.045, 4.126], [3.893, 6.742, 4.126], [6.228, 0.0, 4.126], [6.228, 2.697, 4.126], [-3.114, 5.394, 4.126], [-0.779, 1.348, 4.126], [-1.558, 5.393, 6.24], [3.114, -0.001, 6.24], [0.778, 6.742, 6.24], [-0.777, 4.049, 8.386], [-0.777, 6.746, 8.386], [1.559, 5.397, 8.386], [-1.558, 5.393, 10.603], [3.114, -0.001, 10.603], [0.778, 6.741, 10.603], [3.893, 4.045, 11.808], [0.778, 1.348, 6.24], [5.449, -4.046, 6.24], [3.114, 2.696, 6.24], [1.559, 0.003, 8.386], [1.559, 2.7, 8.386], [3.895, 1.352, 8.386], [0.778, 1.347, 10.603], [5.449, -4.047, 10.603], [3.114, 2.696, 10.603], [3.893, 1.349, 11.808], [3.114, 5.393, 6.24], [7.785, -0.001, 6.24], [5.449, 6.742, 6.24], [3.895, 4.049, 8.386], [3.895, 6.746, 8.386], [6.23, 5.397, 8.386], [3.113, 5.393, 10.603], [7.785, -0.001, 10.603], [5.449, 6.741, 10.603], [6.229, 2.697, 11.808], [5.449, 1.348, 6.24], [10.121, -4.046, 6.24], [7.785, 2.696, 6.24], [6.23, 0.003, 8.386], [6.23, 2.7, 8.386], [8.566, 1.352, 8.386], [5.449, 1.347, 10.603], [10.12, -4.047, 10.603], [7.785, 2.696, 10.603], [8.564, 1.349, 11.808], [8.564, -1.348, 11.808], [-0.778, 6.743, 11.808], [1.557, 2.697, 11.808], [1.557, 0.0, 11.808], [6.229, -2.697, 11.808], [8.564, 4.046, 11.808], [-3.114, 5.394, 11.808], [6.229, 0.0, 11.808]], "held_atoms": [0, 1, 2, 3, 4, 5, 6, 7, 8, 9, 10, 11, 12, 13, 14, 15, 16, 17, 18, 19, 20, 21, 22, 23], "kicked_atoms": [33], "direction_of_the_kick": [0, 0, 1], "moves_of_over_0.2_Å_by_the_end_of_the_trial_at_4.911_eV": {"O 33": [0.02, 0.03, 2.4]}}, "run_times": ["r²SCAN relaxation in VASP (72 atoms): 2,486 s on 32 vCPUs (AMD EPYC).", "single point in VASP (r²SCAN), 7 runs (71 to 72 atoms): 362 to 1,312 s each on 32 vCPUs (AMD EPYC, Intel Xeon).", "single points of a free atom or molecule in VASP, in several spin states (r²SCAN) (1 atoms): 37 s on 16 vCPUs (AMD EPYC).", "a leg of a r²SCAN trajectory in VASP, 10 runs (72 atoms): 2,027 to 9,448 s each on 32 vCPUs (AMD EPYC, Intel Xeon).", "single points in VASP (r²SCAN, r²SCAN+rVV10, PBEsol, RPBE), 2 runs (71 to 72 atoms): 449 to 460 s each on 32 vCPUs (AMD EPYC).", "single points of a free atom or molecule in VASP, in several spin states (r²SCAN, r²SCAN+rVV10, PBEsol, RPBE) (1 atoms): 45 s on 16 vCPUs (AMD EPYC).", "r²SCAN single point in VASP, with Bader's charges by critic2 (72 atoms): 313 s on 32 vCPUs (Intel Xeon)."]}